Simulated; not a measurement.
{"formula": "RbH2PO3", "space_group": "P2_1/c", "property": "spin–orbit splittings at the band edges", "method": {"name": "r²SCAN with spin–orbit coupling", "program": "dft", "known_error": "In our tests on 11 semiconductors with no atom heavier than tellurium, r²SCAN's split-off energies were typically 5% under the measured ones (in Carrier and Wei, arXiv:cond-mat/0403409), while its gaps are usually too narrow, and its spin splittings have had only one test against measurement (Sakano et al., arXiv:1205.3005)."}, "notes": ["The bands, and so the gap, were made self-consistent with spin–orbit coupling, with no atom moved.", "The crystal has an inversion, which with time reversal keeps every level twofold, so no band's spins are split.", "Coordinates of k are in the reciprocal axes of the conventional cell.", "The remaining notes are on the crystal's structure and ground state.", "The gap in r²SCAN is typically 20 to 30% too narrow, by our tests."], "structure": {"cell": {"a": 7.547, "b": 8.695, "c": 12.535, "beta": 102.59}, "sites": [["Rb", "4e", 0.0531, 0.0192, 0.2305], ["Rb", "4e", 0.3992, 0.2408, 0.4875], ["H", "4e", 0.1945, 0.5906, 0.0187], ["H", "4e", 0.2676, 0.5916, 0.5487], ["H", "4e", 0.2357, 0.1505, 0.6931], ["H", "4e", 0.3704, 0.6384, 0.2444], ["P", "4e", 0.0719, 0.715, 0.0027], ["P", "4e", 0.4738, 0.5022, 0.2529], ["O", "4e", -0.0008, 0.7368, 0.1036], ["O", "4e", 0.062, 0.1891, 0.604], ["O", "4e", 0.1943, 0.6436, 0.4815], ["O", "4e", 0.3297, 0.1291, 0.7612], ["O", "4e", 0.395, 0.0052, 0.1374], ["O", "4e", 0.4497, 0.5149, 0.847]], "relaxed_in": "r²SCAN", "starting_structure": "a measured one from the Crystallography Open Database"}, "values": {"r²SCAN_gap_without_the_coupling_eV": 7.08, "r²SCAN_gap_with_the_coupling_eV": 7.08, "valence_top_at": "near k = (0.17, 0, −0.08)", "conduction_bottom_at": "near k = (0, 0.33, 0)", "valence_spin_splitting_meV": 0, "valence_spin_splitting_coefficient_α_eV_Å": 0, "conduction_spin_splitting_meV": 0, "conduction_spin_splitting_coefficient_α_eV_Å": 0}, "ground_state": {"method": "r²SCAN", "program": "dft", "energy_above_hull_meV_per_atom": 4, "magnetic_order": "none"}, "notes_on_the_results": {"notes": ["Without the coupling, neither edge is a threefold level that lies clear of the other bands, so no split-off energy is given."]}, "run_times": {"this_property": ["r²SCAN+SOC single point with band energies (56 atoms, 12 k-points, with a search for the band edges over many further k-points): 50 s on 16 vCPUs (AMD EPYC)."]}}